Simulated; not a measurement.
{"formula": "Sr2RhIr3Si4", "space_group": "P-4m2", "property": "Bader charges", "method": {"name": "r²SCAN, with Bader's analysis of the density", "program": "our DFT code", "known_error": "In our tests on over 100 crystals, our DFT code's and VASP's mean charges of an element differed by 0.01 e in the median, and by about 0.3 e at most, in perchlorates, where our DFT code's match a calculation with all the electrons."}, "notes": ["Sites are numbered by element in the order of the structure's list, and are given only where an element's atoms differ by 0.05 e or more.", "A Bader charge is not an oxidation state: in a salt it's usually smaller, and in an alloy it also counts how the atoms share the space.", "Our own script averages the atoms' charges, and gives any maximum of the density on a bond between two like atoms of a non-metal or metalloid to those atoms.", "Electrons between the atoms, as in an electride, count as an atom's unless the density has a maximum there.", "The values leave out spin–orbit coupling."], "values": {"mean_charges_e": {"Sr": 1.38, "Rh": -0.83, "Ir": -1.8, "Si": 0.87}, "charges_of_unlike_sites_e": {"Ir1": -1.52, "Ir2": -1.94, "Si1": 1.04, "Si2": 1.04, "Si3": 0.69}, "mean_basin_volumes_Å3": {"Sr": 16.2, "Rh": 19.4, "Ir": 24.9, "Si": 12.4}}, "structure": {"cell": {"a": 4.183, "c": 10.057}, "sites": [["Sr", "2g", 0, 0.5, 0.252], ["Rh", "1a", 0, 0, 0], ["Ir", "1b", 0.5, 0.5, 0], ["Ir", "2g", 0, 0.5, 0.6246], ["Si", "1c", 0.5, 0.5, 0.5], ["Si", "1d", 0, 0, 0.5], ["Si", "2g", 0, 0.5, 0.8779]], "relaxed_in": "r²SCAN", "starting_structure": "a calculated one from the Alexandria database"}, "ground_state": {"method": "r²SCAN", "program": "our DFT code", "energy_above_hull_meV_per_atom": 73, "magnetic_order": "none"}, "run_times": {"this_property": ["Our DFT code, r²SCAN single point with Bader charges (10 atoms, 486 k-points): 35 s on 4 vCPUs (AMD EPYC)."]}}